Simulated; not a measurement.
{"formula": "Hf2MnRu", "space_group": "P4/mmm", "property": "plasma frequency and Fermi velocity", "method": {"name": "r²SCAN", "program": "The DFT code and BoltzTraP2 26.3.1", "known_error": "In our tests on 28 metals, its plasma frequencies missed the measured ones by 13% in the median and were mostly too high, most of all in the magnets Fe and FeSn, at 1.7 and 2.6 times the measured."}, "notes": ["BoltzTraP2 interpolated the bands from 264 irreducible k-points. The sums over the Fermi surface are at 300 K, without spin–orbit coupling. The plasma frequency is Drude's, unscreened. All electrons are taken to have one mean free path λ, which isn't calculated. Correlations that make electrons heavier are left out.", "These are the figures of the magnetic order that is given, and can change much with that order.", "The remaining notes are on the crystal's structure and ground state.", "r²SCAN can give a metal moments that are too large, or that the real one lacks, and can choose the wrong order."], "caution": "The crystal's structure or ground state is in some doubt; see the notes after the results.", "values": {"plasma_frequency_eV": 4.77, "rms_fermi_velocity_1e5_m_per_s": 4.69, "resistivity_times_mean_free_path_1e-16_ohm_m2": 10.9, "lowest_plasma_frequency_eV": 4.7, "highest_plasma_frequency_eV": 4.91, "resistivity_times_mean_free_path_along_best_axis_1e-16_ohm_m2": 10.5, "resistivity_times_mean_free_path_along_worst_axis_1e-16_ohm_m2": 11.9, "spin_polarisation_of_current_percent": 9}, "structure": {"cell": {"a": 3.208, "c": 6.642}, "sites": [["Hf", "2g", 0, 0, 0.2557], ["Mn", "1c", 0.5, 0.5, 0], ["Ru", "1d", 0.5, 0.5, 0.5]], "relaxed_in": "r²SCAN", "starting_structure": "a calculated one from the Alexandria database"}, "ground_state": {"method": "r²SCAN", "program": "dft", "energy_above_hull_meV_per_atom": 79, "magnetic_order": "ferromagnetic", "kind_of_order_is_decided_in_this_method": false}, "notes_on_the_results": {"notes": ["The plasma frequency is 4.70 eV in the ab plane and 4.91 along c, with a root mean square of 4.77.", "The resistivity times λ is 10.5 × 10⁻¹⁶ Ω m² in the ab plane and 11.9 along c, with a harmonic mean of 10.9.", "The mean plasma frequency is 3.53 eV for the majority spin and 3.22 eV for the minority spin, which add in squares. In these sums the two spins have 0.23 and 0.45 states per eV and atom, with root-mean-square velocities of 5.98 and 3.88 × 10⁵ m/s. With one relaxation time, the current's spin polarisation is 9%, in favour of the majority spin.", "The remaining notes are on the crystal's structure and ground state.", "The magnetic order is undecided, since the lowest states are too close to rank with confidence."]}, "run_times": {"this_property": ["r²SCAN single point with band energies, 3 runs (4 atoms, 3,072 k-points, spin-polarised): from 16 s (bands at 108 k-points) to 19 s (bands at 320 k-points) on 16 vCPUs, summing to 51 s.", "BoltzTraP2, band interpolation and Boltzmann transport, 2 runs (4 atoms, 9 bands): 11 s (108 irreducible k-points) and 11 s (264 irreducible k-points) on 4 vCPUs (AMD EPYC).", "Together these used 15 vCPU-minutes."]}}